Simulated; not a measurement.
{"formula": "ZnP2", "space_group": "P2_1/c", "property": "Seebeck coefficient against doping and temperature", "of": {"carriers": "electrons"}, "method": {"name": "Boltzmann equation at a constant relaxation time, on HSE06's bands with spin–orbit coupling, as our own script fitted them to its levels and r²SCAN's", "program": "The DFT code and BoltzTraP2 26.3.1", "known_error": "In our tests on 16 doped crystals with gaps under 1 eV in r²SCAN, it missed 66 measured coefficients by 20 μV/K in the median, and nine in ten by under 70. Our checks add no k-points between the lines that a note describes, so a value can occasionally be off by several times what they show, above all where many bands cross near an edge, as in a supercell."}, "notes": ["Each mass is that of one parabolic band with as many electrons and the same conductivity or Seebeck coefficient.", "While one sign of carrier conducts, the coefficient depends on how the relaxation time changes with energy, and not on its length. The second set of values has scattering in proportion to the density of states, which in doped crystals missed measurements by more, nearly always falling short, and sometimes had the wrong sign.", "The highest power factor is sought among the dopings of 10¹⁷ to 10²¹ per cm³ that give the coefficient the carriers' own sign, and leave the Fermi level within 0.5 eV of the gap.", "Doping only moves the Fermi level in the static crystal's bands, which is crude at 10²¹ per cm³. Phonon drag and polarons are left out, and whether the crystal can be so doped or so heated isn't calculated."], "caution": "Some of these results are doubtful; see the notes after them.", "values": {"net_doping_per_cm3": [1e+18, 1e+19, 1e+20, 1e+21], "seebeck_coefficient_microvolt_per_K": {"300 K": [-424, -244, -145, -42], "600 K": [-598, -404, -230, -78], "900 K": [-668, -471, -280, -104]}, "seebeck_coefficient_with_scattering_by_density_of_states_microvolt_per_K": {"300 K": [-333, -145, -15, -21], "600 K": [-460, -266, -103, -58], "900 K": [-549, -353, -175, -82]}, "seebeck_coefficient_by_axis_microvolt_per_K": {"best conducting": {"300 K": [-438, -258, -155, -43], "600 K": [-611, -416, -239, -80], "900 K": [-675, -478, -285, -105]}, "second": {"300 K": [-383, -197, -77, -14], "600 K": [-519, -325, -158, -41], "900 K": [-600, -404, -221, -81]}, "third": {"300 K": [-382, -196, -95, -35], "600 K": [-530, -336, -172, -53], "900 K": [-609, -413, -228, -90]}}, "conductivity_over_relaxation_time_1e18_per_ohm_m_s": {"300 K": [0.077, 0.74, 6.0, 44], "600 K": [0.058, 0.57, 5.3, 41], "900 K": [0.049, 0.49, 4.7, 39]}, "conductivity_over_relaxation_time_by_axis_1e18_per_ohm_m_s": {"best conducting": {"300 K": [0.17, 1.7, 15, 120], "600 K": [0.15, 1.5, 14, 120], "900 K": [0.13, 1.3, 13, 110]}, "second": {"300 K": [0.03, 0.27, 1.4, 4.5], "600 K": [0.013, 0.13, 0.93, 4.0], "900 K": [0.008, 0.079, 0.67, 3.7]}, "third": {"300 K": [0.027, 0.24, 1.2, 4.0], "600 K": [0.013, 0.12, 0.91, 3.8], "900 K": [0.0078, 0.077, 0.67, 3.6]}}, "undoped_seebeck_coefficient_microvolt_per_K": {"900 K": -16}, "undoped_seebeck_coefficient_with_scattering_by_density_of_states_microvolt_per_K": {"900 K": -117}, "undoped_seebeck_coefficient_by_axis_microvolt_per_K": {"best conducting": {"900 K": -49}, "second": {"900 K": 381}, "third": {"900 K": -174}}, "undoped_conductivity_over_relaxation_time_1e18_per_ohm_m_s": {"900 K": 0.0013}, "undoped_conductivity_over_relaxation_time_by_axis_1e18_per_ohm_m_s": {"best conducting": {"900 K": 0.0033}, "second": {"900 K": 0.00034}, "third": {"900 K": 0.00017}}, "undoped_carriers_of_each_sign_per_cm3": {"900 K": 1.3e+16}, "fermi_level_above_the_conduction_band_bottom_eV": {"300 K": [-0.05, 0.01, 0.11, 0.27], "600 K": [-0.2, -0.07, 0.06, 0.26], "900 K": [-0.37, -0.19, 0.0, 0.25]}, "conductivity_mass_in_electron_masses": {"300 K": [0.37, 0.38, 0.47, 0.65], "600 K": [0.49, 0.49, 0.53, 0.68], "900 K": [0.57, 0.57, 0.6, 0.72]}, "seebeck_mass_in_electron_masses": {"300 K": [0.58, 0.65, 1.3, 1.4], "600 K": [1.1, 1.2, 1.3, 1.4], "900 K": [1.3, 1.3, 1.3, 1.3]}, "highest_power_factor_over_relaxation_time_1e10_W_per_m_K2_s": {"300 K": 16, "600 K": 36, "900 K": 52}, "doping_at_that_power_factor_per_cm3": {"300 K": 3e+20, "600 K": 3e+20, "900 K": 4e+20}, "seebeck_coefficient_at_that_power_factor_microvolt_per_K": {"300 K": -110, "600 K": -148, "900 K": -167}, "gap_of_these_bands_eV": 1.45}, "structure": {"cell": {"a": 8.811, "b": 7.264, "c": 7.533, "beta": 102.34}, "sites": [["Zn", "4e", 0.082, 0.2471, 0.3945], ["Zn", "4e", 0.3923, 0.5962, 0.2243], ["P", "4e", 0.0766, 0.744, 0.8948], ["P", "4e", 0.2351, 0.5191, 0.44], ["P", "4e", 0.242, 0.5157, 0.9282], ["P", "4e", 0.3756, 0.573, 0.7165]], "relaxed_in": "r²SCAN", "starting_structure": "a calculated one from the Materials Project"}, "ground_state": {"method": "r²SCAN", "program": "dft", "energy_above_hull_meV_per_atom": 0, "magnetic_order": "none"}, "notes_on_the_results": {"notes": ["The bands are r²SCAN's, corrected by a fit to HSE06's own levels at 36 k-points. Near the edges the fit misses a point that is left out of it by about 3 meV, on average.", "The bands have a gap of 1.45 eV, against a gap of 0.97 eV in r²SCAN with spin–orbit coupling.", "Within 0.3 eV of their bottom, the conduction bands have minima at Γ (one valley), at the zone-boundary point k = (0.5, 0.5, 0) (one valley, 0.15 eV higher) and at Γ (one valley, 0.25 eV higher). Here k is in the reciprocal axes of the conventional cell. Valleys with a barrier of under 15 meV between them count as one. Where two bands cross, the interpolation can make the crossing look like a valley.", "The sums count the calculated bands' states within 1.2 eV of the band edges, with BoltzTraP2's limit on the Fermi function's argument (fd._FD_XMAX) set to 60. For the second set, our script finds the mean squared velocity at each energy in bins of 0.005 meV, on up to eight randomly shifted k-meshes.", "BoltzTraP2 interpolated the bands from 565 k-points that symmetry leaves distinct, and misses further points near the edges by about 1 meV. The crystal's lattice planes lie up to 8.6 Å apart, so each k-point near a band edge was put on a line of 12 across the zone, at right angles to those planes. As a check, the sums were repeated with lines of half as many, and with a Fourier series that is smoother from one line to the next, each time with other random shifts. That changes the given tables of Seebeck coefficients and conductivities by 4% or less, with a coefficient's size taken as at least 86 μV/K and at most 500.", "The undoped values hang on the gap, and the coefficient above all on the assumption that electrons and holes have the same relaxation time. At 900 K they hold only for a perfect crystal, since a real one's defects can outnumber so few carriers. At 300 and 600 K so few carriers cross the gap that they aren't given.", "The values without an axis are for grains of all orientations side by side. In so low a symmetry the axes are the conductivity's principal ones, which are found anew at each doping and temperature. It can conduct under 5% as well along the second and along the third as it does at best, so the coefficient there is of little use, and a few carriers of the other sign can set it.", "The remaining notes are on the crystal's structure and ground state.", "At its size, the gap in r²SCAN is typically 20 to 40% too narrow, by our tests, and can be under half the real one."]}, "run_times": {"this_property": ["r²SCAN+SOC single point with band energies, 11 runs (24 atoms, 40 k-points): from 20 s (bands at 6 k-points) to 7.4 min (bands at 74 k-points) on 16 vCPUs, summing to 25 min.", "Gaussian-process model of a hybrid's correction to the bands, 3 runs: 1 to 2 s each on 4 vCPUs (AMD EPYC), summing to 5 s.", "HSE06+SOC single point with band energies, 4 runs (24 atoms, 12 k-points, light settings): from 87 s (bands at 6 k-points) to 2.3 min (bands at 9 k-points) on 32 vCPUs (AMD EPYC), summing to 7.8 min.", "BoltzTraP2, band interpolation and Boltzmann transport, 3 runs (24 atoms, 10 bands): from 10 s to 13 s (both of those: 565 irreducible k-points) on 4 vCPUs (AMD EPYC), summing to 34 s.", "BoltzTraP2, band interpolation and search for valleys (24 atoms, 10 bands, 347 irreducible k-points): 3 s on 4 vCPUs (AMD EPYC).", "Together these used 11 vCPU-hours."]}}